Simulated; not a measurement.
{"formula": "Ca3AgGa2", "space_group": "Cmmm", "property": "electric field gradients and quadrupole couplings", "method": {"name": "r²SCAN", "program": "dft", "known_error": "In our tests on 74 crystals, 83 quadrupole couplings of various elements lay typically 10% from the measured ones, and within 25% four times in five, though small ones can be far off."}, "notes": ["The gradients are for atoms at rest. Vzz is the tensor's principal value of largest size. A coupling is the size of eQVzz/h, for the isotope's tabulated quadrupole moment Q (Stone, IAEA, INDC(NDS)-0833, 2021). A site's number counts its element's sites in the structure's order."], "caution": "Some of these results are doubtful; see the notes after them.", "values": {"sites": {"Ca1": {"Vzz_1e21_V_per_m2": -0.22, "asymmetry": 0.5, "isotope": "43Ca", "quadrupole_coupling_size_MHz": 0.217, "highest_NQR_line_MHz": 0.045}, "Ca2": {"Vzz_1e21_V_per_m2": 0.08, "asymmetry": 0.56, "isotope": "43Ca", "quadrupole_coupling_size_MHz": 0.077, "highest_NQR_line_MHz": 0.016}, "Ag": {"Vzz_1e21_V_per_m2": null}, "Ga": {"Vzz_1e21_V_per_m2": -0.71, "asymmetry": 0.28, "Vzz_axis": "along b", "isotope": "69Ga", "quadrupole_coupling_size_MHz": 2.93, "highest_NQR_line_MHz": 1.48}}}, "structure": {"cell": {"a": 5.182, "b": 15.577, "c": 3.646}, "sites": [["Ca", "2a", 0, 0, 0], ["Ca", "4i", 0, 0.3331, 0], ["Ag", "2c", 0.5, 0, 0.5], ["Ga", "4j", 0, 0.1681, 0.5]], "relaxed_in": "r²SCAN", "starting_structure": "a calculated one from the Alexandria database"}, "ground_state": {"method": "r²SCAN", "program": "dft", "energy_above_hull_meV_per_atom": 46, "magnetic_order": "none"}, "notes_on_the_results": {"notes": ["In 10²¹ V/m², Vzz comes out as −0.32 (asymmetry 0.02) at Ag. That isn't given as a value, since it changes much with the k-points.", "At Ga, a coarser mesh of k-points changes the gradient by 23%.", "By Löwdin's projections, Ga's p orbital along the axis of Vzz holds 0.85 electrons, and the two across it 0.79 each on average. These counts move charge from anions to cations, so they compare only between sites with like neighbours, and to about 0.03 electron. In our tests an imbalance of under 0.2 electron followed the gradient poorly.", "At Ca1 and Ca2, a coarser mesh of k-points may change the gradient by up to a quarter, or by 0.04 × 10²¹ V/m² where it is small."]}, "run_times": {"this_property": ["r²SCAN single point with electric field gradients (6 atoms, 2,688 k-points): 8 s on 16 vCPUs (AMD EPYC).", "r²SCAN single point with electric field gradients (6 atoms, 1,152 k-points): 31 s on 4 vCPUs (AMD EPYC).", "r²SCAN single point (6 atoms, 640 k-points): 22 s on 4 vCPUs (AMD EPYC).", "Together these used 5.7 vCPU-minutes."]}}